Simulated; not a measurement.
{"formula": "Hf5NbRu4", "space_group": "P4/mmm", "property": "orbital make-up of the electronic states", "method": {"name": "r²SCAN, with Löwdin's projections of the states", "program": "our DFT code", "known_error": "In our tests on 61 crystals, our DFT code and VASP agreed within 0.05 eV on a centre and 1 point on a share nine times in ten, but another choice of orbitals often changes a share by 10 to 60% of itself, and typically moves a centre by 0.1 eV, or by 0.3 for an early metal's d and 0.7 for a metal's p."}, "notes": ["Our DFT code projects the states on free atoms' orbitals, made orthogonal by Löwdin's method, and our own script averages over energy, so counts and shares are approximate.", "A shell's centre is the mean energy of the middle 80% of its filled states, over all its element's atoms, and its marks are the means around their 10% and 90% points. Its count includes its share of the bonds, so a formally empty shell has one too.", "Energies are from the Fermi level, and states are counted down to −12 eV, or −17 for Hf 5d and Nb 4d. A shell may have gaps between its marks, so its centre is a mean and needn't be a level. Weight in a distant band can pull a mark far out, and the centre too.", "Densities of states are of both spins, and are converged to about 5%, except beside narrow peaks and in dips. Those at the Fermi level are averaged over about 0.1 eV, so beside a steep edge they take in its tail.", "The rest of the states lies in shells that aren't named, such as most elements' outer s, or in no orbital, as between the atoms. Most metals' empty p shells aren't projected on, so their neighbours' counts and shares take in part of that weight.", "These states are calculated without spin–orbit coupling, which would split Hf 5d."], "values": {"filled_shells": {"Hf 5d": {"electrons_per_atom": 2.9, "centre_eV": -2.69, "lower_mark_eV": -4.5, "upper_mark_eV": -0.8}, "Nb 4d": {"electrons_per_atom": 4.3, "centre_eV": -1.59, "lower_mark_eV": -3.4, "upper_mark_eV": -0.4}, "Ru 4d": {"electrons_per_atom": 7.4, "centre_eV": -2.78, "lower_mark_eV": -4.3, "upper_mark_eV": -1.5}}, "states_at_the_fermi_level_per_eV_per_atom": 0.41, "mean_states_per_eV_per_atom_in_ranges_from_the_fermi_level": {"−1.5 to 0 eV": 0.67, "−0.3 to 0 eV": 0.4, "0 to 0.3 eV": 0.42, "0 to 1.5 eV": 0.72}, "shares_at_the_fermi_level_percent": {"Hf 5d": 41, "Nb 4d": 24, "Ru 4d": 15, "the rest": 19}, "states_at_the_fermi_level_per_eV_per_atom_of_its_element": {"Hf 5d": 0.33, "Nb 4d": 0.99, "Ru 4d": 0.15}}, "structure": {"cell": {"a": 3.232, "c": 16.715}, "sites": [["Hf", "1a", 0, 0, 0], ["Hf", "2g", 0, 0, 0.1938], ["Hf", "2g", 0, 0, 0.3867], ["Nb", "1d", 0.5, 0.5, 0.5], ["Ru", "2h", 0.5, 0.5, 0.0965], ["Ru", "2h", 0.5, 0.5, 0.2894]], "relaxed_in": "r²SCAN", "starting_structure": "a calculated one from the Alexandria database"}, "ground_state": {"method": "r²SCAN", "program": "our DFT code", "energy_above_hull_meV_per_atom": 21, "magnetic_order": "none"}, "notes_on_the_results": {"notes": ["Within 1.5 eV of the Fermi level the density of states, per eV and atom and averaged over about 0.1 eV, is highest (1.30) at −1.40 eV. Within 1.5 eV of the Fermi level it is lowest (0.39) at −0.15 eV."]}, "run_times": {"this_property": ["Our DFT code, r²SCAN single point with density of states (10 atoms, 363 k-points, 1,600-point k-mesh for the density of states): 27 s on 16 vCPUs (AMD EPYC)."]}}